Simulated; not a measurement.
{"formula": "Mn3P2", "space_group": "Pnma", "property": "orbital make-up of the electronic states", "method": {"name": "r²SCAN, with Löwdin's projections of the states", "program": "our DFT code", "known_error": "In our tests on 61 crystals, our DFT code and VASP agreed within 0.05 eV on a centre and 1 point on a share nine times in ten, but another choice of orbitals often changes a share by 10 to 60% of itself, and typically moves a centre by 0.1 eV, or by 0.3 for an early metal's d and 0.7 for a metal's p."}, "notes": ["Our DFT code projects the states on free atoms' orbitals, made orthogonal by Löwdin's method, and our own script averages over energy, so counts and shares are approximate.", "A shell's centre is the mean energy of the middle 80% of its filled states, over all its element's atoms, and its marks are the means around their 10% and 90% points. Its count includes its share of the bonds, so a formally empty shell has one too.", "Energies are from the Fermi level, and states are counted down to −12 eV, or −17 for P 3p. A shell may have gaps between its marks, so its centre is a mean and needn't be a level. Weight in a distant band can pull a mark far out, and the centre too.", "Densities of states are of both spins, and are converged to about 5%, except beside narrow peaks and in dips. Those at the Fermi level are averaged over about 0.1 eV, so beside a steep edge they take in its tail.", "The rest of the states lies in shells that aren't named, such as most elements' outer s, or in no orbital, as between the atoms. Most metals' empty p shells aren't projected on, so their neighbours' counts and shares take in part of that weight.", "The remaining notes are on the crystal's structure and ground state.", "r²SCAN can give a metal moments that are too large, or that the real one lacks, and can choose the wrong order.", "r²SCAN's large moments on Mn made several metals' volumes over 5% too large in our tests."], "caution": "The crystal's structure or ground state is in some doubt; see the notes after the results.", "structure": {"cell": {"a": 8.96, "b": 3.398, "c": 9.34}, "sites": [["Mn", "4c", 0.0544, 0.25, 0.1297], ["Mn", "4c", 0.2172, 0.25, 0.7923], ["Mn", "4c", 0.3708, 0.25, 0.0533], ["P", "4c", 0.3134, 0.25, 0.4841], ["P", "4c", 0.4852, 0.25, 0.8216]], "relaxed_in": "r²SCAN", "starting_structure": "a calculated one from the Alexandria database"}, "values": {"filled_shells": {"Mn 3d": {"electrons_per_atom": 5.7, "centre_eV": -3.19, "lower_mark_eV": -5.3, "upper_mark_eV": -1.1}, "P 3p": {"electrons_per_atom": 4.1, "centre_eV": -4.44, "lower_mark_eV": -6.7, "upper_mark_eV": -1.5}}, "states_at_the_fermi_level_per_eV_per_atom": 0.38, "mean_states_per_eV_per_atom_in_ranges_from_the_fermi_level": {"−1.5 to 0 eV": 0.47, "−0.3 to 0 eV": 0.36, "0 to 0.3 eV": 0.52, "0 to 1.5 eV": 0.63}, "shares_at_the_fermi_level_percent": {"Mn 3d": 69, "P 3p": 15, "the rest": 16}, "states_at_the_fermi_level_per_eV_per_atom_of_its_element": {"Mn 3d": 0.43, "P 3p": 0.14}}, "ground_state": {"method": "r²SCAN", "program": "our DFT code", "energy_above_hull_meV_per_atom": 5, "magnetic_order": "antiferromagnetic"}, "notes_on_the_results": {"notes": ["Within 1.5 eV of the Fermi level the density of states, per eV and atom and averaged over about 0.1 eV, is highest (1.04) at the upper end of that range. Within 1.5 eV of the Fermi level it is lowest (0.31) at −0.95 eV.", "The remaining notes are on the crystal's structure and ground state.", "Another structure of this formula, one built by analogy with a form of Mn₃As₂, in space group C2/m, lies 5 meV per atom below the crystal."]}, "run_times": {"this_property": ["Our DFT code, r²SCAN single point with density of states (20 atoms, 176 k-points, 1,064-point k-mesh for the density of states, spin-polarised): 8.4 min on 16 vCPUs (Intel Xeon)."]}}